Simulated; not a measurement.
{"step": "Mo((CH3)3CN)2(N(CH3)2)2* → Mo((CH3)3CN)(N(CH3)2)2* + (CH3)3CN*", "face": "tetragonal MoSi₂(112)", "about": "Part of a network of reactions for the thermal atomic layer deposition of MoSi2 on itself. The slab was cut from the crystal at rev-vdW-DF2's lattice (a = 3.215, c = 7.867 Å), and is 8.3 Å thick, with its lowest 57% of atoms held and Si outermost. In rev-vdW-DF2 it had the lowest surface energy of 19 endings of 9 low-index faces that aren't polar, each in its smallest cell, at chemical potentials midway between those of the film's equilibria with its two neighbouring solids. In rev-vdW-DF2's tests of this slab with Cl, CO and an adatom, a finer k-mesh than the energies' moved an energy of adsorption by up to 0.02 eV (1.8%), a wider cell (where the site was the same) by 0.03 eV (2.3%), and more held layers by 0.09 eV (7.4%), where the percentages are of those energies' mean size. Its outer atoms shift off their symmetric places, in patterns that lie within 0.02 eV a cell of one another. The film is taken to be this form of the crystal, though it may grow in another, or be amorphous.", "method": "Plane-wave PAW DFT in our DFT code. rev-vdW-DF2 made the structures and vibrations, from starts that learned potentials proposed, and r²SCAN+rVV10, optB88-vdW and RPBE are single points on those structures. optB88-vdW is close kin to rev-vdW-DF2, so their agreement shows little, and RPBE has no dispersion, so it binds large fragments too weakly. A star marks what is adsorbed. Each fragment is alone in its cell on a clean face, where a film that grows is crowded and rough. Energies are electronic, with no zero-point energy unless they say so. The slab is Mo32Si80, with its lowest 64 atoms held, in a cell of 1.65 nm² by 27.5 Å, with a dipole correction. Its k-mesh is 2×2 shifted for structures and 2×2 shifted for energies, which are extrapolated from a Gaussian smearing of 0.2 eV. Each energy had a search for lower electronic states. rev-vdW-DF2's also tested for a magnet, and the other methods have spin only where it found one. Wavenumbers are with the slab held still, so by the reduced mass the stretch of a bond to one of its atoms is too low, by up to about half where that atom is much the lighter. Reactants and products are each at their lowest found, and apart, from runs that aren't among those timed here. For a metal complex that any cycle doses, a whole silane, H2, O2, O3 and N2O, that is only among the forms in which it lands from the gas. Free molecules and solids were relaxed in rev-vdW-DF2 too, in cells and meshes of their own, and each method has one cutoff for them and the slab. Atoms count as bonded within 1.22 times the sum of their covalent radii plus 0.1 Å, and hollows of different stacking aren't told apart.", "search": "The learned potential PET-MAD began 18 scans and 40 guesses with the bonds half made, and refined the lowest, which it also tried at 24 other places. Another learned potential climbed from 32 copies of the lowest tops. A second search began from a low pose of Mo((CH3)3CN)2(N(CH3)2)2* that DFT had relaxed. DFT tried 5 of the lowest paths, and a lower one may exist. Moves between sites and conformers are taken to be faster than the step. One calculator jumped between all these structures, which is the likely cause of any warning on its trajectory's energy.", "known_errors": ["Against 15 barriers of small molecules on Ru, Rh, Ir and NiAl, derived from measurements (three are those of functionals that match molecular beams, one of them RPBE), the mean absolute error was 0.41 eV (46% of the mean size) in rev-vdW-DF2, 0.50 (55%) in r²SCAN+rVV10, 0.35 (39%) in optB88-vdW and 0.16 (18%) in RPBE. On average rev-vdW-DF2 put the 7 from the gas 0.56 eV (77%) too low, the 5 splittings on the surface 0.29 eV (31%) too low and the 3 recombinations 0.28 eV (22%) too high. In rev-vdW-DF2, 29 differences between them of over 0.2 eV (0.87 on average) were 58% off, and 86% had the right sign. So rev-vdW-DF2 missed our pass mark (0.2 eV and 25%, with differences under 50% off and 85% right in sign). RPBE met it. Trends between faces are barely tested. No measured case had a halogen, a precursor or a large ligand, or was on Mo or a silicide.", "In all 26 whole reactions that were checked against tabulated enthalpies (of metal halides, carbonyls and RuO₄), all four methods put the way from the gaseous precursor to the film too far uphill, by a mean 1.6 to 1.9 eV a molecule (47% to 57% of the mean size). Their spread doesn't show this error, and how it's shared among the steps is unknown.", "A random 162 steps were searched again on PET-MAD alone, about three times as hard and from another seed. In rev-vdW-DF2 its top was over 0.1 eV lower (about 14% of a typical barrier) in 24, and that much higher in 11. Only 10 of the lower ones were converged saddles that lead to the products, and those were at most 0.5 eV lower.", "As a test of the program alone, VASP made r²SCAN+rVV10 single points on the same structures for 1099 steps of smaller fragments without spin. Its barriers differed from our DFT code's by a mean 0.004 eV (0.6% of their mean size), and by at most 0.03."], "outcome": "On the lowest proposed path DFT couldn't converge this step's saddle, so the barrier is only an estimate, which may be too high or too low. The top is no stationary point: DFT relaxed it with its reacting coordinates held where PET-MAD's path was highest, and with springs on any other bond within the adsorbate that was about to part. ", "reaction_energy_eV": {"rev-vdW-DF2": -1.83, "r²SCAN+rVV10": -1.94, "optB88-vdW": -1.66, "RPBE": -1.76, "range": "0.28 eV, 16% of their mean size (0.28 eV without RPBE)", "signs": "agree"}, "in_rev-vdW-DF2": {"apart": {"Mo((CH3)3CN)2(N(CH3)2)2*": "Mo to 1 Mo and 2 Si; N to 1 Si (×2)", "Mo((CH3)3CN)(N(CH3)2)2*": "Mo to 2 Mo and 5 Si; N to 1 Si (×2)", "(CH3)3CN*": "N to 1 Mo and 2 Si"}, "at_the_top": {"bonds_to_the_slab_Å": {"Mo1–Mo(s)": [2.88], "Mo1–Si(s)": [2.89, 2.94, 2.96], "N15–Si(s)": [1.76, 2.26], "N43–Si(s)": [1.85]}, "own_bonds_Å": {"C2–C6": 1.55, "C6–C7": 1.53, "C6–C11": 1.53, "C6–N15": 1.52, "C16–C20": 1.54, "C20–C21": 1.54, "C20–C25": 1.54, "Mo1–N29": 1.75, "C20–N29": 1.46, "Mo1–N34": 2.0, "C30–N34": 1.45, "N34–C35": 1.45, "Mo1–N43": 2.27, "C39–N43": 1.48, "N43–C44": 1.48}, "bader_charge_e": -1.16, "bader_charges_e": {"Mo1": 1.63, "C2": -0.01, "C6": 0.33, "C7": 0.03, "C11": 0.01, "N15": -1.52, "C16": 0.02, "C20": 0.37, "C21": 0.02, "C25": 0.03, "N29": -0.96, "C30": 0.34, "N34": -1.04, "C35": 0.31, "C39": 0.3, "N43": -1.34, "C44": 0.3}, "work_function_eV": {"clean": 4.59, "with_it": 3.48}, "d_band_centre_of_the_bonded_atoms_when_clean_eV": -0.28, "largest_move_of_a_slab_atom_Å": 0.21}}, "notes": ["Whatever has over nine atoms other than H is in a wider cell than the rest. Each energy is taken against its own cell's clean slab."], "run_times": ["a search for a fragment's poses with the learned potential PET-MAD (159 atoms): 3,012 s on 16 vCPUs (AMD EPYC).", "a search for a step's saddles with the learned potential PET-MAD, 2 runs (159 atoms): 3,111 to 4,918 s each on 16 vCPUs (AMD EPYC, Intel Xeon).", "rev-vdW-DF2 search for a saddle and its ends in our DFT code, with the learned potential PET-MAD choosing the steps, 2 runs (159 atoms): 8,023 to 8,618 s each on 16 vCPUs (AMD EPYC).", "rev-vdW-DF2 relaxation of a slab in our DFT code (112 atoms): 64 s on 16 vCPUs (AMD EPYC).", "rev-vdW-DF2 single point on a slab in our DFT code, with a search for lower electronic states, 3 runs (112 to 159 atoms): 41 to 312 s each on 16 vCPUs (AMD EPYC, Intel Xeon).", "r²SCAN+rVV10 single point on a slab in our DFT code, with a search for lower electronic states, 2 runs (112 to 159 atoms): 120 to 410 s each on 16 vCPUs (AMD EPYC, Intel Xeon).", "optB88-vdW single point on a slab in our DFT code, with a search for lower electronic states, 2 runs (112 to 159 atoms): 40 to 95 s each on 16 vCPUs (AMD EPYC, Intel Xeon).", "RPBE single point on a slab in our DFT code, with a search for lower electronic states, 2 runs (112 to 159 atoms): 36 to 147 s each on 16 vCPUs (AMD EPYC, Intel Xeon).", "searches for saddles and their ends with a learned potential, and not DFT (159 atoms): 14 s on one shared H100.", "rev-vdW-DF2 force constants of an adsorbate by finite differences in our DFT code, 8 runs (159 atoms): 1,353 to 3,832 s each on 16 vCPUs (AMD EPYC, Intel Xeon)."]}